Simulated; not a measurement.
{"material": "amorphous Si₅₇Al₃₆Ca₇ oxide", "family": "silicate glasses and oxynitrides", "design": {"base": "Si", "second": "Ca", "second_percent": 7, "third": "Al", "third_percent": 36, "fourth": null, "fourth_percent": 0, "nitrogen": 0}, "nominal_atomic_percent": {"Al": 13.09, "Ca": 2.55, "O": 63.64, "Si": 20.73}, "method": "One cell of this glass, which learned potentials quenched from the melt and DFT then relaxed. One cell's values scatter about the glass's. Springs kept the hot anions from pairing. So fast a quench leaves more disorder than a real glass has, and the composition may really crystallise or unmix. VASP then calculated the cells in r²SCAN+rVV10 at one k-point, without spin. A cell counts as relaxed if no force is over 0.15 eV/Å. A learned potential proposes how the ions follow a strain or a field, and directions in which it slides are pinned. That can leave one cell's modulus a fifth too high. The moduli are Voigt's averages, an upper bound. Neighbours are counted within 1.32 times the cation's usual distance to its three nearest anions, and their means are over the cations. The mean bond length averages each kind of bond's median. The formation energy is from the elements' crystals and molecules, whose runs had their own cutoff and k-meshes, with no correction. The electrons' responses are plain r²SCAN's. The spectrum is of independent electrons on a finer mesh, with the empty bands raised by HSE06's shift. Tauc's line is fitted where α is 30,000 to 200,000 per cm, and no gap is given where it ends well below the cells' lowest transitions. The index is at 633 nm, from ε∞ in a finite field, with that spectrum's dispersion.", "check_against_measurements": {"summary": "Against measurements on dense films and bulk glasses of oxides and oxynitrides, this method's mean error, and its root-mean-square error in a change, were: density 1% low and 5% (45 cases); Young's modulus 18% low and 21% (29 cases); index 1% high and 3% (34 cases); dielectric constant κ 3% low and 37% (76 cases); Tauc gap 13% low and 23% (31 cases, and 1 with no value). Over amorphous materials of all sorts, they were 1% high and 2% for 50 bond lengths, and 1% high and 13% for 53 coordination numbers. No formation energy or thermal conductivity was compared.", "properties": {"density": {"bar": "met", "least_change_taken_as_resolved": "12%"}, "Young's modulus": {"bar": "missed, with an error in a change of 21% (23% among films), against a bar of 11% and 64% for predicting no change", "least_change_taken_as_resolved": "26%"}, "refractive index": {"bar": "missed, with an error in a change of 4.1% among films, against a bar of 3.5% and 19% for predicting no change", "least_change_taken_as_resolved": "7%"}, "dielectric constant κ": {"bar": "missed, with an error in a change of 37% (45% among films), against a bar of 15% and 90% for predicting no change", "least_change_taken_as_resolved": "45%"}, "Tauc gap": {"bar": "missed, with an error in a change of 23%, against a bar of 9% and 39% for predicting no change", "least_change_taken_as_resolved": "26%"}, "mean bond length": {"bar": "missed, with an error in a change of 2.7% among films, against a bar of 2% and 22% for predicting no change", "least_change_taken_as_resolved": "4%"}, "mean coordination number": {"bar": "missed, with an error in a change of 13% (15% among films), against a bar of 10% and 69% for predicting no change", "least_change_taken_as_resolved": "17%"}}}, "atoms_in_the_cell": {"Al": 14, "Ca": 2, "O": 65, "Si": 21}, "density_g_per_cm3": 2.578, "youngs_modulus_gpa": 90.114, "mean_coordination": 4.189, "mean_bond_length_angstrom": 1.743, "formation_energy_ev_per_atom": -3.061, "static_dielectric_constant": 5.339, "refractive_index": 1.552, "tauc_gap_ev": 6.667, "bulk_modulus_gpa": 54.299, "shear_modulus_gpa": 36.829, "electronic_dielectric_constant": 2.379, "hse06_gap_between_levels_at_gamma_ev": 5.915, "failures": [], "structure_from_the_learned_potential": {"cubic_cell_side_angstrom": 11.051, "positions_angstrom": {"Al": [[1.46, 10.202, 4.126], [9.881, 10.816, 5.863], [5.85, 5.124, 4.34], [3.136, 5.379, 3.076], [5.779, 9.395, 9.763], [3.341, 0.32, 6.217], [9.427, 1.995, 8.39], [7.776, 10.189, 0.274], [8.072, 2.514, 6.208], [10.927, 5.991, 0.914], [4.341, 0.052, 3.162], [4.113, 3.727, 7.148], [5.589, 8.615, 3.855], [1.938, 4.548, 5.466]], "Ca": [[0.232, 8.982, 0.794], [3.324, 7.22, 5.731]], "O": [[6.838, 6.069, 0.812], [2.586, 7.292, 9.185], [4.637, 1.732, 3.62], [1.543, 2.091, 1.958], [8.569, 4.095, 5.731], [9.02, 6.631, 6.842], [0.331, 7.391, 7.735], [7.015, 5.299, 7.506], [6.656, 8.008, 2.636], [4.752, 7.552, 0.812], [9.31, 1.267, 6.716], [0.61, 4.517, 1.362], [9.351, 9.832, 10.606], [2.632, 6.845, 2.218], [8.123, 3.829, 1.345], [2.932, 3.729, 4.26], [5.208, 3.84, 5.477], [4.101, 9.039, 2.89], [7.724, 1.982, 3.083], [10.909, 2.834, 8.673], [1.046, 5.141, 8.837], [7.857, 2.85, 7.984], [3.152, 5.138, 6.606], [7.097, 6.108, 5.008], [4.716, 10.564, 6.876], [6.219, 8.806, 8.213], [1.629, 5.834, 4.267], [2.531, 8.758, 0.576], [5.937, 10.461, 3.945], [3.668, 2.097, 6.147], [7.41, 4.438, 9.968], [1.115, 10.53, 2.404], [8.197, 10.742, 1.818], [4.464, 0.195, 1.403], [6.874, 8.645, 0.015], [8.586, 0.0, 4.382], [6.177, 2.176, 1.001], [5.31, 3.623, 8.387], [0.799, 3.801, 6.475], [6.088, 4.084, 2.979], [4.092, 9.473, 9.705], [7.194, 10.038, 6.17], [5.285, 8.363, 5.604], [6.782, 1.55, 5.552], [6.32, 10.995, 10.555], [0.111, 0.435, 0.308], [8.952, 1.269, 9.926], [4.46, 6.156, 3.999], [0.458, 7.023, 10.581], [3.073, 10.869, 4.511], [2.163, 0.852, 9.504], [0.242, 11.013, 4.963], [4.386, 1.779, 10.222], [10.665, 7.173, 5.063], [10.197, 1.274, 2.603], [10.821, 0.1, 8.718], [11.04, 7.152, 2.366], [3.203, 4.225, 1.788], [1.422, 9.489, 9.507], [9.346, 5.844, 0.264], [1.635, 8.445, 4.237], [9.86, 9.222, 6.568], [2.644, 3.106, 8.332], [1.975, 10.798, 7.147], [2.123, 3.155, 10.754]], "Si": [[1.021, 6.721, 9.071], [10.069, 0.172, 10.179], [6.847, 4.066, 8.52], [2.918, 2.231, 9.747], [0.516, 0.88, 1.845], [4.198, 2.774, 4.702], [7.99, 5.542, 6.219], [10.222, 7.666, 6.563], [7.984, 5.047, 0.3], [1.378, 10.85, 8.608], [5.274, 1.048, 0.318], [0.687, 7.17, 3.855], [8.72, 0.751, 2.877], [2.763, 8.698, 9.994], [1.876, 3.547, 1.247], [3.499, 8.053, 1.704], [5.821, 9.406, 6.788], [1.015, 3.733, 8.064], [6.944, 3.054, 2.129], [6.336, 7.523, 1.146], [7.01, 0.082, 5.006]]}}, "structure_relaxed_by_dft": {"cubic_cell_side_angstrom": 11.037, "positions_angstrom": {"Al": [[1.468, 10.188, 4.121], [9.878, 10.817, 5.86], [5.845, 5.13, 4.333], [3.128, 5.368, 3.078], [5.768, 9.384, 9.76], [3.34, 0.32, 6.211], [9.407, 1.992, 8.379], [7.768, 10.174, 0.282], [8.058, 2.515, 6.192], [10.927, 5.987, 0.914], [4.345, 0.036, 3.157], [4.099, 3.712, 7.133], [5.578, 8.592, 3.861], [1.915, 4.527, 5.45]], "Ca": [[0.231, 8.979, 0.792], [3.315, 7.202, 5.741]], "O": [[6.847, 6.062, 0.801], [2.588, 7.294, 9.162], [4.638, 1.721, 3.607], [1.562, 2.086, 1.93], [8.547, 4.099, 5.713], [9.01, 6.625, 6.847], [0.341, 7.386, 7.717], [6.989, 5.293, 7.487], [6.644, 7.987, 2.641], [4.744, 7.529, 0.812], [9.301, 1.277, 6.703], [0.641, 4.526, 1.381], [9.334, 9.813, 10.587], [2.622, 6.827, 2.215], [8.115, 3.818, 1.342], [2.926, 3.725, 4.244], [5.199, 3.843, 5.465], [4.096, 9.024, 2.89], [7.712, 1.98, 3.084], [10.884, 2.837, 8.682], [1.052, 5.137, 8.817], [7.846, 2.85, 7.964], [3.132, 5.117, 6.59], [7.085, 6.123, 4.999], [4.718, 10.562, 6.871], [6.213, 8.786, 8.216], [1.621, 5.825, 4.263], [2.526, 8.747, 0.581], [5.934, 10.438, 3.941], [3.664, 2.093, 6.132], [7.402, 4.426, 9.949], [1.122, 10.514, 2.401], [8.193, 10.727, 1.824], [4.459, 0.178, 1.398], [6.86, 8.639, 0.026], [8.586, 0.003, 4.385], [6.16, 2.174, 1.0], [5.294, 3.61, 8.374], [0.779, 3.782, 6.463], [6.082, 4.083, 2.981], [4.082, 9.48, 9.693], [7.188, 10.016, 6.167], [5.267, 8.35, 5.606], [6.768, 1.543, 5.552], [6.315, 10.979, 10.543], [0.097, 0.43, 0.311], [8.923, 1.271, 9.915], [4.451, 6.156, 3.998], [0.469, 7.019, 10.569], [3.078, 10.852, 4.506], [2.132, 0.865, 9.517], [0.25, 11.001, 4.956], [4.381, 1.765, 10.199], [10.642, 7.173, 5.056], [10.196, 1.283, 2.6], [10.794, 0.109, 8.701], [11.026, 7.149, 2.358], [3.235, 4.219, 1.788], [1.407, 9.486, 9.508], [9.359, 5.807, 0.242], [1.641, 8.433, 4.24], [9.845, 9.224, 6.566], [2.63, 3.091, 8.306], [1.982, 10.791, 7.149], [2.143, 3.189, 10.726]], "Si": [[1.026, 6.715, 9.056], [10.044, 0.174, 10.165], [6.829, 4.058, 8.504], [2.914, 2.234, 9.731], [0.525, 0.88, 1.838], [4.198, 2.768, 4.685], [7.977, 5.549, 6.21], [10.207, 7.667, 6.56], [7.985, 5.031, 0.29], [1.366, 10.846, 8.604], [5.267, 1.037, 0.313], [0.683, 7.163, 3.85], [8.719, 0.755, 2.881], [2.755, 8.696, 9.986], [1.901, 3.551, 1.242], [3.492, 8.037, 1.707], [5.813, 9.389, 6.789], [1.007, 3.722, 8.055], [6.931, 3.048, 2.126], [6.33, 7.508, 1.146], [7.004, 0.075, 5.002]]}}, "run_times": ["melt and quench on the learned potential PET-MAD-S 1.6 (with VASP's single points, to correct its pressure), 4 runs (102 to 104 atoms): 3,661 to 6,396 s each on 4 vCPUs (AMD EPYC, Intel Xeon).", "r²SCAN+rVV10 relaxation in VASP, 6 runs (99 to 104 atoms): 305 to 658 s each on 16 vCPUs (AMD EPYC).", "r²SCAN response to a field in VASP, 4 runs (99 to 104 atoms): 764 to 1,210 s each on 16 vCPUs (AMD EPYC, Intel Xeon).", "r²SCAN+rVV10 force constants in VASP, 4 runs (99 to 104 atoms): 471 to 951 s each on 16 vCPUs (AMD EPYC, Intel Xeon).", "r²SCAN+rVV10 elastic constants in VASP, 6 runs (99 to 104 atoms): 678 to 1,556 s each on 16 vCPUs (AMD EPYC, Intel Xeon).", "HSE06 levels in VASP, 4 runs (99 to 104 atoms): 89 to 193 s each on 16 vCPUs (AMD EPYC, Intel Xeon).", "r²SCAN optical spectrum in VASP, 4 runs (99 to 104 atoms): 362 to 785 s each on 16 vCPUs (AMD EPYC, Intel Xeon).", "melt and quench on the learned potential PET-MAD-S 1.6, 2 runs (99 atoms): 6,619 to 6,917 s each on 4 vCPUs (AMD EPYC)."]}